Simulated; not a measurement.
{"formula": "Y2O3", "space_group": "Ia-3", "property": "the elastic constants, and the bulk, shear and Young's moduli", "method": {"name": "small strains, starting from the crystal as relaxed in BLYP", "program": "our DFT code", "run_in": "BLYP", "as_run": ["Our DFT code strained the relaxed crystal, in BLYP."], "in_general": "The cell is strained slightly along each independent direction, its atoms are relaxed, and the elastic constants are read from the stresses, in the ground state's own method and magnetic order. The moduli are Hill's means for a dense polycrystal at 0 K. They say how a perfect crystal gives at first, and nothing of when it yields or breaks. Our DFT code, VASP or ABINIT gives the forces and stresses, and our own scripts fit the constants to them. Outside our DFT code they also relax the atoms, and they correct VASP's stress for its cutoff."}, "notes": ["Our DFT code strained the relaxed crystal, in BLYP."], "values": {"bulk_modulus_in_GPa": 132, "shear_modulus_in_GPa": 62, "Young's_modulus_in_GPa": 162}, "structure": {"cell": {"a": 10.756}, "sites": [["Y", "8a", 0, 0, 0], ["Y", "24d", 0.2823, 0, 0.25], ["O", "48e", 0.0982, 0.1408, 0.63]], "relaxed_in": "BLYP", "starting_structure": "a measured one from the Crystallography Open Database"}, "notes_on_the_results": {"notes": ["Elastic constants in GPa (atoms relaxed under strains of about 1%): C₁₁ = 203, C₁₂ = 95.8, C₄₄ = 69.0.", "A polycrystal, by Hill's mean: bulk modulus 132 GPa, shear modulus 62.5 GPa, Young's modulus 162 GPa, Poisson's ratio 0.30."]}, "run_times": {"this_calculation": ["Our DFT code, BLYP relaxation in a fixed cell for the elastic constants, 3 runs (40 atoms, 32 k-points): from 9 s (2 steps) to 31 s (5 steps) on 16 vCPUs (AMD EPYC), summing to 68 s."]}}